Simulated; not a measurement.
{"formula": "Y4InSnN2", "space_group": "P-6m2", "property": "Mössbauer parameters", "of": {"nucleus": "119Sn"}, "method": {"name": "r²SCAN", "program": "dft", "known_error": "In our tests its isomer shifts missed 27 measured ones by 0.12 mm/s on average, and its splittings were typically a quarter off, and too large for tin(II)."}, "notes": ["The parameters are for atoms at rest. Velocities are for the γ ray of 23.87 keV. The splitting has the sign of eQVzz, for the excited level's tabulated quadrupole moment Q of −132 mb (Stone, IAEA, INDC(NDS)-0833, 2021).", "The isomer shift is against CaSnO₃ or SnO₂, from the density at the nucleus by a straight line that is fitted to the measured shifts of 27 sites. How well it ranks similar crystals hasn't been tested.", "Spin–orbit coupling is left out, which can move the gradients at and beside In and Sn. In our tests it moved some heavy elements' by next to nothing, and Bi's in Bi₂Se₃ by over half."], "values": {"sites": {"Sn": {"isomer_shift_mm_per_s": 2.19, "quadrupole_splitting_mm_per_s": 2.97, "Vzz_1e21_V_per_m2": -35.8, "asymmetry": 0, "Vzz_axis": "along c"}}}, "structure": {"cell": {"a": 3.539, "c": 15.494}, "sites": [["Y", "2g", 0, 0, 0.3379], ["Y", "2h", "1/3", "2/3", 0.1672], ["In", "1a", 0, 0, 0], ["Sn", "1d", "1/3", "2/3", 0.5], ["N", "2i", "2/3", "1/3", 0.2535]], "relaxed_in": "r²SCAN", "starting_structure": "a calculated one from the Open Quantum Materials Database"}, "ground_state": {"method": "r²SCAN", "program": "dft", "energy_above_hull_meV_per_atom": 118, "magnetic_order": "none"}, "notes_on_the_results": {"notes": ["By Löwdin's projections, Sn's valence shell holds 1.47 s and 2.88 p electrons, of which the p orbital along the axis of Vzz holds 1.26 electrons, and the two across it 0.81 each on average. These counts move charge from anions to cations, so they compare only between sites with like neighbours, and to about 0.03 electron. In our tests such counts followed large changes of a gradient, but not always those of about 10%. In a few test crystals an s electron was worth about +3.6 mm/s of shift, and a p electron −0.4."]}, "run_times": {"this_property": ["r²SCAN single point with electric field gradients (8 atoms, 3,174 k-points): 17 s on 16 vCPUs (AMD EPYC).", "r²SCAN single point with electric field gradients (8 atoms, 1,620 k-points): 27 s on 4 vCPUs (AMD EPYC).", "r²SCAN single point (8 atoms, 784 k-points): 22 s on 4 vCPUs (AMD EPYC).", "Together these used 7.8 vCPU-minutes."]}}